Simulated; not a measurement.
{"formula": "CaYPt4", "space_group": "F-43m", "property": "plasma frequency and Fermi velocity", "method": {"name": "r²SCAN", "program": "The DFT code and BoltzTraP2 26.3.1", "known_error": "In our tests on 28 metals, its plasma frequencies missed the measured ones by 13% in the median and were mostly too high, most of all in the magnets Fe and FeSn, at 1.7 and 2.6 times the measured."}, "notes": ["BoltzTraP2 interpolated the bands from 165 irreducible k-points. The sums over the Fermi surface are at 300 K, without spin–orbit coupling. The plasma frequency is Drude's, unscreened. All electrons are taken to have one mean free path λ, which isn't calculated. Correlations that make electrons heavier are left out."], "values": {"plasma_frequency_eV": 4.81, "rms_fermi_velocity_1e5_m_per_s": 4.94, "resistivity_times_mean_free_path_1e-16_ohm_m2": 11.5}, "structure": {"cell": {"a": 7.645}, "sites": [["Ca", "4a", 0, 0, 0], ["Y", "4c", 0.25, 0.25, 0.25], ["Pt", "16e", 0.6252, 0.6252, 0.6252]], "relaxed_in": "r²SCAN", "starting_structure": "a calculated one from the Alexandria database"}, "ground_state": {"method": "r²SCAN", "program": "dft", "energy_above_hull_meV_per_atom": 22, "magnetic_order": "none"}, "notes_on_the_results": {"notes": ["On their own k-mesh, these sums have 0.68 states per eV and atom at the Fermi level."]}, "run_times": {"this_property": ["r²SCAN single point with band energies, 5 runs (6 atoms, 432 k-points): from 9 s (bands at 35 k-points) to 43 s (bands at 320 k-points) on 4 vCPUs (AMD EPYC), summing to 2.0 min.", "BoltzTraP2, band interpolation and Boltzmann transport, 3 runs (6 atoms, 6 bands): from 8 s (35 irreducible k-points) to 8 s (165 irreducible k-points) on 4 vCPUs (AMD EPYC), summing to 24 s.", "Together these used 9.6 vCPU-minutes."]}}